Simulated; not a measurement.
{"series": "Guests making the same hops into vacancies of amorphous Ni₅₀Zr₅₀, in which only the guest changes", "guest": "Nb", "host": "amorphous Ni₅₀Zr₅₀", "what": "One Nb atom on a site of Ni or Zr, hopping into a vacancy of that site's element beside it. A real glass needn't diffuse by vacancies, which can close up, above all when it's warm.", "method": "Plane-wave PAW DFT in our DFT code, in neutral cells at the host's own lattice, with a Gaussian smearing of 0.1 eV and no vibrational terms. r²SCAN relaxed the atoms to about 0.025 eV/Å, and ran climbing-image elastic bands to 0.06, at the one k-point (¼, ¼, ¼) and without the program's default test that a top has only one unstable direction. Its energies are single points with a search for lower electronic states, on a shifted 2×2×2 mesh, with a smooth cutoff centred on 510 eV, and are extrapolated to no smearing. PBEsol and RPBE have the same structures, scaled to the host's volume in that functional, with no relaxation or search of their own, so a very low barrier can come out negative. They start from r²SCAN's state, or for a foreign guest from V to Ni afresh, with a moment on it.", "search": "The learned potential PET-MAD-S 1.6 tried 96 random vacancies, each with up to three of its nearest like atoms. 54 stayed open at both ends of a hop with a barrier, and each took its easiest such hop. r²SCAN ran 12 of them for the host's own atom, and these are among those that it confirmed. So they aren't a fair sample of all its sites, and probably favour that atom over a guest. A guest starts from that atom's band. The potential also relaxed three bowed paths for it, and r²SCAN ran the lowest that went another way, if that was about as low. Other neighbours' hops, and the vacancy's way back round the guest, weren't tried.", "definitions": "The substitution energy is that of exchanging a host atom for the guest, with both elements as reservoirs. It and the binding count from any lower state to which the host relaxed once its atom was put back (host_settled_by_eV). A vacancy's formation energy is against its own element too. The binding is positive where the guest makes the vacancy cheaper to form. The barrier is the path's top over its start. The activation over the host's own atom is the guest's barrier, less that atom's on the same hop and less the binding. An element's reference is its crystal, relaxed in each functional: body-centred cubic Nb; face-centred cubic Ni (μB an atom: 0.7 in r²SCAN, 0.6 in PBEsol, 0.7 in RPBE); hexagonal close-packed Zr. A rate is (kT/h) exp(−barrier/kT), with that prefactor assumed, for a guest that is already at the start. It ignores the hop back, and so is no rate of diffusion. Neighbours lie within 0.45 Å of the sum of the two covalent radii. Charges and volumes are Bader's, and are null where the program warned of unstable basins at or beside the guest, and for Be, whose charges proved erratic. Moments are Hirshfeld's, and in a host that is otherwise no magnet a small one on the cell alone may be an artefact. atoms_near lists those within 3.6 Å of the guest, by their x, y and z from it in Å. band is at the one k-point, and gives each image's distance of the guest from its start in Å, and its energy in eV. Of the other bands, an unfinished one was usually stopped as too high, so its top is no saddle, and one to no well ends under 0.05 eV below its top. band's_warnings are the program's own codes. estimated_change_at_a_relaxed_volume_eV comes from the pressures and the bulk modulus, and isn't included in any value.", "lab_check": "This missed its check. In 14 cases in glasses of metals alone, changes between guests in the main method's mean activation over the host's own atom were set against those in measured activation energies of diffusion (Hahn et al., 1987; Dörner and Mehrer, 1991; Sharma et al., 1994; Faupel et al., 2003). They were off by a mean of 0.28 eV, or 99% of their measured size, and 3 of the 6 over 0.3 eV had the right sign. No barrier, binding, substitution energy or vacancy's energy was checked by itself.", "known_errors": "Sites differ, and one guest's barriers in one host scatter by a median 60% of their mean. A missed path leaves a barrier too high. Twice as many bowed paths from another seed moved 48 barriers by a mean of 0.000 eV (0.0% of their mean size). Going from the one k-point to the mesh moved 1309 barriers of voids and vacancies by a mean of 0.05 eV (5% of their mean size), and a 3×3×3 mesh then moved 16 voids' barriers by a mean of 0.02 eV (1% of their mean size). VASP's r²SCAN, on the same structures, differed from 23 barriers by a mean of 0.005 eV (0.5% of their mean size). The test of a top's order left 13 voids' barriers unchanged, 12 of them in metallic glasses. Three more, in trial cells of nitrides, gave no comparison, as the repeat found a lower start. No larger cell was tried.", "the_host": {"cells": "3 periodic cells with no surface, chosen from four or five for a low energy and no strong Bragg peak, though so small a cell can be partly ordered or demixed. Learned potentials quenched them from the melt (NEP89, under 1 GPa, at about 1, 20 and 30 K/ps). The learned PET-MAD-S 1.6 annealed each briefly and kept whichever of 380 or more local disturbances, swaps of unlike atoms among them, lowered it, and r²SCAN relaxed it to about zero stress. Such a glass can still settle further, and a deposited film can be more porous, less pure or crystalline.", "atoms_in_a_cell": {"Ni": 50, "Zr": 50}, "in_r²SCAN_without_spin": {"density_g_cm3": 7.52, "one_cell's_rough_bulk_modulus_GPa": 140, "states_at_the_Fermi_level_per_eV_and_atom": 0.84, "mean_Bader_charges_e": {"Ni": -1.28, "Zr": 1.28}}}, "over_the_hops": {"on_Ni_sites": {"substitution_energy_eV": {"count": 2, "mean": {"r²SCAN": 1.79, "PBEsol": 1.68, "RPBE": 1.7}, "r²SCAN's_range": [1.76, 1.82], "r²SCAN's_standard_error": 0.03, "methods'_agreement_beyond_0.05_eV": {"on_each_member's_sign": {"agree": 2, "disagree": 0}, "on_each_pair's_order": {"agree": 1, "disagree": 0}}}, "binding_to_the_vacancy_eV": {"count": 1, "mean": {"r²SCAN": -0.07, "PBEsol": -0.27, "RPBE": -0.2}, "methods'_agreement_beyond_0.05_eV": {"on_each_member's_sign": {"agree": 1, "disagree": 0}}}, "barrier_eV": {"count": 1, "mean": {"r²SCAN": 0.24, "PBEsol": 0.19, "RPBE": 0.22}, "methods'_agreement_beyond_0.05_eV": {"on_each_member's_sign": {"agree": 1, "disagree": 0}}}, "activation_over_the_host's_own_atom_eV": {"count": 1, "mean": {"r²SCAN": -0.29, "PBEsol": -0.13, "RPBE": -0.15}, "methods'_agreement_beyond_0.05_eV": {"on_each_member's_sign": {"agree": 1, "disagree": 0}}}}, "on_Zr_sites": {"substitution_energy_eV": {"count": 2, "mean": {"r²SCAN": 0.43, "PBEsol": 0.46, "RPBE": 0.44}, "r²SCAN's_range": [0.27, 0.59], "r²SCAN's_standard_error": 0.16, "methods'_agreement_beyond_0.05_eV": {"on_each_member's_sign": {"agree": 2, "disagree": 0}, "on_each_pair's_order": {"agree": 1, "disagree": 0}}}, "binding_to_the_vacancy_eV": {"count": 2, "mean": {"r²SCAN": -0.13, "PBEsol": -0.12, "RPBE": -0.11}, "r²SCAN's_range": [-0.15, -0.11], "r²SCAN's_standard_error": 0.02, "methods'_agreement_beyond_0.05_eV": {"on_each_member's_sign": {"agree": 2, "disagree": 0}, "on_each_pair's_order": {"agree": 0, "disagree": 0, "too_close_to_tell": 1}}}, "barrier_eV": {"count": 2, "mean": {"r²SCAN": 0.48, "PBEsol": 0.51, "RPBE": 0.5}, "r²SCAN's_range": [0.39, 0.58], "r²SCAN's_standard_error": 0.1, "methods'_agreement_beyond_0.05_eV": {"on_each_member's_sign": {"agree": 2, "disagree": 0}, "on_each_pair's_order": {"agree": 1, "disagree": 0}}}, "activation_over_the_host's_own_atom_eV": {"count": 2, "mean": {"r²SCAN": 0.47, "PBEsol": 0.46, "RPBE": 0.44}, "r²SCAN's_range": [0.39, 0.55], "r²SCAN's_standard_error": 0.08, "methods'_agreement_beyond_0.05_eV": {"on_each_member's_sign": {"agree": 2, "disagree": 0}, "on_each_pair's_order": {"agree": 1, "disagree": 0}}}}}, "hops": [{"hop": 1, "cell": 1, "between_sites_of": "Ni", "no_barrier": "From both sites the guest relaxed to within 1 Å of one place, so it makes no hop between them.", "no_binding": "Beside the vacancy the guest led to an arrangement that is lower for the host's own atom too, and that gain would count as binding.", "doubts": ["At the start, the guest lies over 1 Å from its place in the hop of the host's own atom."], "substitution_energy_eV": {"r²SCAN": 1.82, "PBEsol": 1.77, "RPBE": 1.78}, "barrier_of_the_host's_own_atom_eV": {"r²SCAN": 0.18, "PBEsol": 0.24, "RPBE": 0.22}, "vacancy's_formation_energy_with_no_guest_eV": {"r²SCAN": 1.71, "PBEsol": 1.78, "RPBE": 1.68}, "in_r²SCAN": {"with_no_vacancy": {"distance_from_the_site_Å": 0.4, "neighbours": {"Ni": {"count": 3, "shortest_Å": 2.32, "mean_Å": 2.69}, "Zr": {"count": 8, "shortest_Å": 2.77, "mean_Å": 3.01}}, "charge_e": -0.6, "volume_Å³": 21.9, "moment_μB": 0.0}, "at_the_start": {"neighbours": {"Ni": {"count": 3, "shortest_Å": 2.51, "mean_Å": 2.9}, "Zr": {"count": 10, "shortest_Å": 2.83, "mean_Å": 3.25}}, "charge_e": -0.45, "volume_Å³": 24.3, "moment_μB": 0.0, "atoms_near": "Ni -0.85 -2.21 0.85; Zr -0.43 -0.20 2.79; Zr -0.99 -1.81 -1.97; Zr 2.05 2.12 -0.30; Zr 0.18 1.08 -2.79; Ni 0.17 2.73 1.28; Ni 1.89 1.19 2.24; Zr -2.26 2.07 1.01; Zr 1.60 -2.78 -0.84; Zr 3.22 -0.69 0.48; Zr -3.33 -0.67 0.40"}}}, {"hop": 2, "cell": 1, "between_sites_of": "Zr", "barrier_eV": {"r²SCAN": 0.39, "PBEsol": 0.38, "RPBE": 0.39}, "end_over_start_eV": {"r²SCAN": -0.23, "PBEsol": -0.37, "RPBE": -0.3}, "substitution_energy_eV": {"r²SCAN": 0.59, "PBEsol": 0.63, "RPBE": 0.6}, "binding_to_the_vacancy_eV": {"r²SCAN": -0.15, "PBEsol": -0.14, "RPBE": -0.13}, "activation_over_the_host's_own_atom_eV": {"r²SCAN": 0.39, "PBEsol": 0.37, "RPBE": 0.35}, "barrier_of_the_host's_own_atom_eV": {"r²SCAN": 0.15, "PBEsol": 0.15, "RPBE": 0.18}, "vacancy's_formation_energy_with_no_guest_eV": {"r²SCAN": 2.95, "PBEsol": 3.17, "RPBE": 2.8}, "barrier_in_VASP_on_the_same_structures_eV": {"r²SCAN": 0.39}, "log10_of_the_hop's_rate_per_s": {"100 °C": {"r²SCAN": 7.7, "PBEsol": 7.7, "RPBE": 7.6, "spread": 0.1}, "400 °C": {"r²SCAN": 10.2, "PBEsol": 10.3, "RPBE": 10.2, "spread": 0.1}}, "in_r²SCAN": {"with_no_vacancy": {"distance_from_the_site_Å": 0.1, "neighbours": {"Ni": {"count": 6, "shortest_Å": 2.41, "mean_Å": 2.73}, "Zr": {"count": 8, "shortest_Å": 3.08, "mean_Å": 3.22}}, "charge_e": 0.6, "volume_Å³": 17.6, "moment_μB": 0.0}, "at_the_start": {"neighbours": {"Ni": {"count": 5, "shortest_Å": 2.44, "mean_Å": 2.62}, "Zr": {"count": 7, "shortest_Å": 3.05, "mean_Å": 3.29}}, "charge_e": 0.72, "volume_Å³": 18.8, "moment_μB": 0.0, "atoms_near": "Ni -2.44 0.03 -0.10; Ni 2.15 0.37 1.10; Ni 1.01 2.20 -0.54; Ni 0.78 -1.87 -1.58; Zr -1.82 -2.20 -1.07; Ni -0.05 -3.07 0.71; Zr 2.69 0.14 -1.71; Zr -1.65 2.75 -0.06; Zr 2.34 -2.19 0.65; Zr -1.88 -1.89 2.00; Zr 0.79 -0.27 3.37; Zr 0.94 2.73 2.00; Ni -1.70 2.03 2.40"}, "at_the_top": {"neighbours": {"Ni": {"count": 4, "shortest_Å": 2.42, "mean_Å": 2.56}, "Zr": {"count": 6, "shortest_Å": 2.94, "mean_Å": 3.36}}, "charge_e": 0.68, "volume_Å³": 20.1, "moment_μB": 0.0, "atoms_near": "Ni 1.16 2.03 0.64; Ni 0.86 -2.21 -0.57; Ni -2.28 -0.19 0.86; Ni 2.01 0.16 2.13; Zr 2.88 -0.09 -0.59; Zr -1.77 -2.52 -0.01; Zr -1.58 2.49 1.07; Zr -2.85 1.20 -1.62; Ni 1.91 -1.06 -2.78"}, "moving_most_across_the_top": "the guest", "at_the_end": {"neighbours": {"Ni": {"count": 6, "shortest_Å": 2.5, "mean_Å": 2.73}, "Zr": {"count": 7, "shortest_Å": 3.14, "mean_Å": 3.34}}, "charge_e": 0.72, "volume_Å³": 18.7, "moment_μB": 0.0}, "jump_Å": 2.94, "neighbours_left_behind": 7, "other_atoms_that_moved_over_1_Å": [], "band": [[0.0, 0.0], [0.4, 0.12], [1.1, 0.36], [1.8, 0.07], [2.2, -0.1], [2.4, -0.15], [2.7, -0.12], [2.9, -0.16]], "moved_with_spin": false, "rise_in_the_cell's_pressure_from_start_to_top_GPa": -0.17, "estimated_change_at_a_relaxed_volume_eV": {"barrier": -0.01}}}, {"hop": 3, "cell": 2, "between_sites_of": "Zr", "barrier_eV": {"r²SCAN": 0.58, "PBEsol": 0.64, "RPBE": 0.61}, "end_over_start_eV": {"r²SCAN": 0.07, "PBEsol": 0.18, "RPBE": 0.19}, "substitution_energy_eV": {"r²SCAN": 0.27, "PBEsol": 0.28, "RPBE": 0.28}, "binding_to_the_vacancy_eV": {"r²SCAN": -0.11, "PBEsol": -0.1, "RPBE": -0.08}, "activation_over_the_host's_own_atom_eV": {"r²SCAN": 0.55, "PBEsol": 0.54, "RPBE": 0.54}, "barrier_of_the_host's_own_atom_eV": {"r²SCAN": 0.14, "PBEsol": 0.2, "RPBE": 0.16}, "vacancy's_formation_energy_with_no_guest_eV": {"r²SCAN": 1.67, "PBEsol": 1.68, "RPBE": 1.5}, "log10_of_the_hop's_rate_per_s": {"100 °C": {"r²SCAN": 5.0, "PBEsol": 4.3, "RPBE": 4.6, "spread": 0.7}, "400 °C": {"r²SCAN": 8.8, "PBEsol": 8.4, "RPBE": 8.6, "spread": 0.4}}, "in_r²SCAN": {"with_no_vacancy": {"distance_from_the_site_Å": 0.1, "neighbours": {"Ni": {"count": 6, "shortest_Å": 2.54, "mean_Å": 2.69}, "Zr": {"count": 7, "shortest_Å": 2.74, "mean_Å": 3.15}}, "charge_e": 0.3, "volume_Å³": 17.8, "moment_μB": 0.0}, "at_the_start": {"neighbours": {"Ni": {"count": 7, "shortest_Å": 2.53, "mean_Å": 2.79}, "Zr": {"count": 6, "shortest_Å": 2.75, "mean_Å": 3.13}}, "charge_e": 0.33, "volume_Å³": 18.3, "moment_μB": 0.0, "atoms_near": "Ni 0.52 -1.93 1.56; Ni 0.44 1.96 -1.56; Ni 2.38 0.62 -0.73; Ni 1.89 0.33 1.83; Zr 0.43 2.38 1.30; Zr 0.77 -2.41 -1.48; Ni 0.79 -0.19 -2.83; Zr -1.95 -0.26 -2.22; Ni -1.66 -2.44 -0.42; Zr -2.99 -0.67 0.93; Zr -2.41 2.23 -0.18; Ni -1.95 1.38 2.27"}, "at_the_top": {"neighbours": {"Ni": {"count": 6, "shortest_Å": 2.38, "mean_Å": 2.79}, "Zr": {"count": 8, "shortest_Å": 2.9, "mean_Å": 3.38}}, "charge_e": null, "moment_μB": 0.0, "atoms_near": "Ni 1.52 -1.80 0.36; Ni -1.36 1.67 1.09; Ni 2.47 0.55 0.62; Ni -1.09 -1.98 -1.62; Zr -2.84 -0.25 -0.54; Zr 1.35 2.62 -0.22; Ni 2.52 0.56 -1.98; Ni 0.56 1.86 -2.67; Ni 0.22 -2.18 2.53; Zr -1.71 2.58 -1.30; Zr 1.41 -1.87 -2.55; Zr 0.30 1.73 3.03; Ni -1.79 0.02 3.00; Zr -0.29 -3.54 0.15; Zr -1.21 0.14 -3.35"}, "moving_most_across_the_top": "the guest", "at_the_end": {"neighbours": {"Ni": {"count": 6, "shortest_Å": 2.43, "mean_Å": 2.68}, "Zr": {"count": 6, "shortest_Å": 2.98, "mean_Å": 3.2}}, "charge_e": 0.57, "volume_Å³": 18.1, "moment_μB": 0.0}, "jump_Å": 2.87, "neighbours_left_behind": 7, "other_atoms_that_moved_over_1_Å": [], "band": [[0.0, 0.0], [0.3, 0.27], [0.8, 0.52], [1.5, 0.65], [2.1, 0.46], [2.4, 0.33], [2.7, 0.23], [2.9, 0.17]], "moved_with_spin": false, "rise_in_the_cell's_pressure_from_start_to_top_GPa": 0.08, "estimated_change_at_a_relaxed_volume_eV": {"barrier": 0.01}}}, {"hop": 4, "cell": 3, "between_sites_of": "Ni", "doubts": ["Some of these results are doubtful; see the notes after them."], "barrier_eV": {"r²SCAN": 0.24, "PBEsol": 0.19, "RPBE": 0.22}, "end_over_start_eV": {"r²SCAN": -0.2, "PBEsol": -0.2, "RPBE": -0.17}, "substitution_energy_eV": {"r²SCAN": 1.76, "PBEsol": 1.58, "RPBE": 1.62}, "binding_to_the_vacancy_eV": {"r²SCAN": -0.07, "PBEsol": -0.27, "RPBE": -0.2}, "activation_over_the_host's_own_atom_eV": {"r²SCAN": -0.29, "PBEsol": -0.13, "RPBE": -0.15}, "barrier_of_the_host's_own_atom_eV": {"r²SCAN": 0.6, "PBEsol": 0.59, "RPBE": 0.57}, "vacancy's_formation_energy_with_no_guest_eV": {"r²SCAN": 1.24, "PBEsol": 1.26, "RPBE": 1.25}, "log10_of_the_hop's_rate_per_s": {"100 °C": {"r²SCAN": 9.7, "PBEsol": 10.3, "RPBE": 10.0, "spread": 0.6}, "400 °C": {"r²SCAN": 11.4, "PBEsol": 11.7, "RPBE": 11.5, "spread": 0.3}}, "host_settled_by_eV": {"r²SCAN": 0.12}, "in_r²SCAN": {"with_no_vacancy": {"distance_from_the_site_Å": 0.4, "neighbours": {"Ni": {"count": 2, "shortest_Å": 2.88, "mean_Å": 2.89}, "Zr": {"count": 9, "shortest_Å": 2.69, "mean_Å": 2.96}}, "charge_e": -1.11, "volume_Å³": 23.8, "moment_μB": 0.0}, "at_the_start": {"neighbours": {"Ni": {"count": 1, "shortest_Å": 3.1, "mean_Å": 3.1}, "Zr": {"count": 10, "shortest_Å": 2.63, "mean_Å": 3.09}}, "charge_e": -1.31, "volume_Å³": 26.9, "moment_μB": 0.0, "atoms_near": "Zr 1.75 1.59 1.15; Zr -1.68 -1.76 1.06; Zr 0.24 -2.16 -1.72; Zr -2.28 1.49 0.83; Zr 1.52 1.46 -1.98; Ni -0.33 3.06 0.36; Zr -2.62 -0.48 -1.62; Zr 1.39 -1.51 2.36; Zr 3.27 -1.04 -0.85"}, "at_the_top": {"neighbours": {"Zr": {"count": 10, "shortest_Å": 2.61, "mean_Å": 3.12}}, "charge_e": -1.17, "volume_Å³": 27.6, "moment_μB": 0.0, "atoms_near": "Zr 1.50 2.06 0.58; Zr -2.25 -1.42 0.52; Zr -0.13 -1.75 -2.27; Zr 1.12 -1.35 2.33; Zr -2.46 1.72 0.24; Zr 1.08 1.62 -2.41; Zr -1.42 0.43 2.94; Zr 2.97 -0.72 -1.27; Ni -0.68 3.42 -0.27; Ni 1.48 1.11 3.00"}, "moving_most_across_the_top": "the guest", "at_the_end": {"neighbours": {"Ni": {"count": 3, "shortest_Å": 2.75, "mean_Å": 2.94}, "Zr": {"count": 10, "shortest_Å": 2.75, "mean_Å": 3.14}}, "charge_e": -0.76, "volume_Å³": 23.6, "moment_μB": 0.0}, "jump_Å": 2.74, "neighbours_left_behind": 5, "other_atoms_that_moved_over_1_Å": [], "band": [[0.0, 0.0], [0.1, -0.05], [0.7, 0.2], [1.2, 0.05], [1.4, 0.0], [1.7, 0.09], [1.9, 0.14], [2.3, 0.01], [2.6, -0.21], [2.7, -0.25]], "band's_warnings": ["neb_end_point"], "moved_with_spin": false, "rise_in_the_cell's_pressure_from_start_to_top_GPa": 0.0, "estimated_change_at_a_relaxed_volume_eV": {"barrier": 0.0}}, "notes_on_the_results": {"doubts": ["At the start, a host atom lies over 1 Å from its place in the hop of the host's own atom."]}}], "run_times": ["r²SCAN relaxations and elastic bands in our DFT code, for a hop into a vacancy, 3 runs (99 atoms): 35 to 52 s each on one H200.", "searches for lower electronic states, and single points in r²SCAN, PBEsol and RPBE, in our DFT code, 7 runs (99 to 100 atoms): 38 to 144 s each on one H200.", "a search for paths on the learned potential PET-MAD-S 1.6, 4 runs (99 atoms): 42 to 601 s each on 4 vCPUs (AMD EPYC).", "r²SCAN relaxations and elastic bands in our DFT code, for a hop into a vacancy, 5 runs (99 atoms): 19 to 51 s each on one H100.", "searches for lower electronic states, and single points in r²SCAN, PBEsol and RPBE, in our DFT code, 9 runs (99 to 100 atoms): 39 to 150 s each on one H100.", "r²SCAN relaxations in our DFT code, of a guest on the host's site, 4 runs (100 atoms): 189 to 344 s each on 8 vCPUs (AMD EPYC 9755).", "r²SCAN relaxation of an element's crystal in our DFT code, 3 runs (1 to 2 atoms): 7 to 12 s each on 8 vCPUs (AMD EPYC).", "PBEsol relaxation of an element's crystal in our DFT code, 3 runs (1 to 2 atoms): 7 to 8 s each on 8 vCPUs (AMD EPYC).", "RPBE relaxation of an element's crystal in our DFT code, 3 runs (1 to 2 atoms): 6 to 9 s each on 8 vCPUs (AMD EPYC)."]}